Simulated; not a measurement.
{"formula": "Ba6NiRh", "space_group": "R-3", "property": "electric field gradients and quadrupole couplings", "method": {"name": "r²SCAN", "program": "our DFT code", "known_error": "These runs use our DFT code's usual PAW data, as the ground state did."}, "notes": ["The gradients are for atoms at rest. Vzz is the tensor's principal value of largest size. A coupling is the size of eQVzz/h, for the isotope's tabulated quadrupole moment Q (Stone, IAEA, INDC(NDS)-0833, 2021).", "The gradients are those of the magnetic state, whose order, uneven filling of the orbitals or slight distortion can give a site a gradient or an asymmetry that the structure's symmetry forbids. Where it makes a site's atoms differ, the largest is given. An NQR line leaves out the hyperfine field of that order, which would split it.", "The remaining notes are on the crystal's structure and ground state.", "r²SCAN can give a metal moments that are too large, or that the real one lacks, and can choose the wrong order."], "caution": "Some of these results are doubtful; see the notes after them.", "values": {"sites": {"Ba": {"Vzz_1e21_V_per_m2": -5.96, "asymmetry": 0.4, "Vzz_axis": "at 23° to its shortest bond (to Rh)", "isotope": "137Ba", "quadrupole_coupling_size_MHz": 34.0, "highest_NQR_line_MHz": 17.4}, "Ni": {"Vzz_1e21_V_per_m2": -0.39, "asymmetry": 0.0, "isotope": "61Ni", "quadrupole_coupling_size_MHz": 1.51, "highest_NQR_line_MHz": 0.756}, "Rh": {"Vzz_1e21_V_per_m2": -0.18, "asymmetry": 0.0}}}, "structure": {"cell": {"a": 7.709, "c": 22.139}, "sites": [["Ba", "18f", 0.0032, 0.3511, 0.2491], ["Ni", "3a", 0, 0, 0], ["Rh", "3b", 0, 0, 0.5]], "relaxed_in": "r²SCAN", "starting_structure": "a calculated one from the Alexandria database"}, "ground_state": {"method": "r²SCAN", "program": "our DFT code", "energy_above_hull_meV_per_atom": 69, "magnetic_order": "ferromagnetic", "kind_of_order_is_decided_in_this_method": false}, "notes_on_the_results": {"notes": ["The gradient at Ni is less sure than the known error says. In our repeats of gradients over 0.3 × 10²¹ V/m² that passed our other checks, our DFT code's and VASP's sizes differed by over a quarter at 17 of 48 sites of Ni, against 4% of the sites of most other elements.", "At Ni and Rh, a coarser mesh of k-points may change the gradient by up to a quarter, or by 0.04 × 10²¹ V/m² where it is small.", "The remaining notes are on the crystal's structure and ground state.", "The magnetic order is undecided, since the lowest states are too close to rank with confidence."]}, "run_times": {"this_property": ["Our DFT code, r²SCAN single point with electric field gradients (8 atoms, 11×11×11 k-mesh, spin-polarised): 6.6 min on 16 vCPUs (Intel Xeon).", "Our DFT code, r²SCAN single point with electric field gradients on a coarser k-mesh as a check (8 atoms, 648 k-points, spin-polarised): 5.8 min on 16 vCPUs (Intel Xeon).", "Together these used 3.3 vCPU-hours."]}}